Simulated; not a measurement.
{"formula": "Ti3Ta3Pt2", "space_group": "Pmm2", "property": "Bader charges", "method": {"name": "r²SCAN, with Bader's analysis of the density", "program": "our DFT code", "known_error": "In our tests on over 100 crystals, our DFT code's and VASP's mean charges of an element differed by 0.01 e in the median, and by about 0.3 e at most, in perchlorates, where our DFT code's match a calculation with all the electrons."}, "notes": ["Sites are numbered by element in the order of the structure's list, and are given only where an element's atoms differ by 0.05 e or more.", "A Bader charge is not an oxidation state: in a salt it's usually smaller, and in an alloy it also counts how the atoms share the space.", "Our own script averages the atoms' charges, and gives any maximum of the density on a bond between two like atoms of a non-metal or metalloid to those atoms.", "Electrons between the atoms, as in an electride, count as an atom's unless the density has a maximum there.", "The values leave out spin–orbit coupling."], "caution": "The crystal's structure or ground state is in some doubt; see the notes after the results.", "values": {"mean_charges_e": {"Ti": 1.11, "Ta": 0.51, "Pt": -2.44}, "charges_of_unlike_sites_e": {"Ti1": 1.18, "Ti2": 1.08, "Ta1": 0.4, "Ta2": 0.57}, "mean_basin_volumes_Å3": {"Ti": 11.0, "Ta": 16.5, "Pt": 24.9}}, "structure": {"cell": {"a": 5.064, "b": 5.136, "c": 5.079}, "sites": [["Ti", "1a", 0, 0, 0], ["Ti", "2f", 0.2497, 0.5, 0.247], ["Ta", "1a", 0, 0, 0.5021], ["Ta", "2h", 0.5, 0.2495, 0.7519], ["Pt", "1b", 0, 0.5, 0.7485], ["Pt", "1c", 0.5, 0, 0.2485]], "relaxed_in": "r²SCAN", "starting_structure": "a calculated one from the Open Quantum Materials Database"}, "ground_state": {"method": "r²SCAN", "program": "our DFT code", "energy_above_hull_meV_per_atom": 0, "magnetic_order": "antiferromagnetic", "kind_of_order_is_decided_in_this_method": false}, "notes_on_the_results": {"notes": ["The remaining notes are on the crystal's structure and ground state.", "The magnetic order is undecided, since the lowest states are too close to rank with confidence. Only some starts reach its moments, and DFT often gives such a metal moments that the real one lacks, so this one's may not be real."]}, "run_times": {"this_property": ["Our DFT code, r²SCAN single point with Bader charges (16 atoms, 350 k-points, spin-polarised): 89 s on 16 vCPUs (AMD EPYC)."]}}